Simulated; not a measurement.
{"formula": "ScIr2In", "space_group": "P4/mmm", "property": "phonon-limited electrical resistivity", "method": {"name": "Harmonic phonons and their coupling to the electrons by linear response in PBEsol, with spin–orbit coupling, and then the Boltzmann equation, whose result our own script scales to the converged plasma energy", "program": "dft", "known_error": "In our tests on 16 heavy metals it gave 0.6 to 1.3 times the measured resistivities, and typically 0.85 times."}, "notes": ["The mesh of phonons stands for a supercell 11 Å wide. The electrons' smearing of 0.4 eV, with which the phonons were calculated, can hide a weak charge-density wave. For the sums over the Fermi surface, the phonons and their coupling were interpolated onto a much denser mesh.", "The resistivity that is given without an axis is the inverse of the conductivity's mean over directions, the mean free path is a mean too, and the plasma energy a root mean square.", "In our tests on 19 superconductors, which were without spin–orbit coupling, λ in PBEsol missed the value inferred from experiment by a factor of 1.4 on average.", "It's in PBEsol since we don't run r²SCAN's linear response with spin–orbit coupling."], "caution": "Some of these results are doubtful; see the notes after them.", "values": {"resistivity_300K_microohm_cm": 13, "resistivity_by_axis_300K_microohm_cm": {"a": 17, "c": 8.5}, "resistivity_rise_300K_percent_per_K": 0.35, "resistivity_77K_microohm_cm": 2.3, "resistivity_of_8nm_wire_along_best_of_three_axes_300K_microohm_cm": 19, "current_weighted_mean_free_path_300K_nm": 27, "drude_lifetime_300K_fs": 44, "electronic_thermal_conductivity_by_wiedemann_franz_300K_W_per_m_K": 57, "plasma_energy_eV": 2.9, "plasma_energy_by_axis_eV": {"a": 2.5, "c": 3.6}, "root_mean_square_fermi_speed_1e6_m_per_s": 0.53, "states_of_both_spins_at_fermi_level_per_eV_per_atom": 0.19, "electron_phonon_coupling_lambda": 0.1, "transport_electron_phonon_coupling": 0.1, "phonon_energy_below_which_half_of_the_transport_coupling_lies_meV": 13, "phonon_energy_below_which_half_of_the_resistivity_at_77K_lies_meV": 12}, "structure": {"cell": {"a": 4.336, "c": 3.512}, "sites": [["Sc", "1a", 0, 0, 0], ["Ir", "2e", 0, 0.5, 0.5], ["In", "1c", 0.5, 0.5, 0]], "relaxed_in": "r²SCAN", "starting_structure": "a calculated one from the Open Quantum Materials Database"}, "ground_state": {"method": "r²SCAN", "program": "dft", "energy_above_hull_meV_per_atom": 0, "magnetic_order": "none"}, "notes_on_the_results": {"notes": ["The values aren't for the structure given, but for the one to which it relaxes again in PBEsol without spin–orbit coupling, where its volume is 1.8% smaller.", "In μΩ cm, the resistivity is 1207 times the transport coupling, λ_tr, over the square of the plasma energy in eV, times 0.97 for how fully 300 K excites the phonons, and times 0.95 for the rest: the current favours the states that scatter least, and the bands change within kT of the Fermi level. The rise with temperature and the value at 77 K are by Ziman's formula, which at 77 K lay 10 to 80% above the full Boltzmann equation in our tests.", "The wire is a square one along c, the best of three directions at right angles, whose walls scatter every electron diffusely. Wires in other directions may differ: in our two tests on cubic metals, they gave up to 7% more in NiAl, and about twice as much in ReO₃.", "The mean free path isn't scaled to the converged plasma energy, and its convergence with the mesh for the Fermi surface wasn't checked. With an eighth of the points on the mesh for the Fermi surface, the resistivity comes out 2% lower, and changes by up to 2% along single directions, and the wire's differs by 1%. The full mesh's density of states is within 3% of the converged one. The phonons' own mesh wasn't refined."]}, "run_times": {"this_property": ["PBEsol single point (4 atoms, 128 k-points): 4 s on 4 vCPUs (Intel Xeon).", "PBEsol relaxation, 2 runs (4 atoms): 10 s (588 k-points, 5 steps) and 44 s (3,146 k-points, 6 steps) on 4 vCPUs (Intel Xeon).", "PBEsol+SOC DFPT electron–phonon coupling with its ground state, Boltzmann resistivity and Eliashberg equations (4 atoms, 432 k-points, 16-point q-mesh, 8,192-point fine k- and q-mesh): 17 min on 60 vCPUs (Intel Xeon).", "Together these used 17 vCPU-hours."]}}